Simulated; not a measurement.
{"formula": "Mg4Te3S", "space_group": "Pmm2", "property": "orbital make-up of the electronic states", "method": {"name": "r²SCAN+rVV10, with Löwdin's projections of the states", "program": "our DFT code", "known_error": "In our tests on 61 crystals, our DFT code and VASP agreed within 0.05 eV on a centre and 1 point on a share nine times in ten, but another choice of orbitals often changes a share by 10 to 60% of itself, and typically moves a centre by 0.1 eV, or by 0.3 for an early metal's d and 0.7 for a metal's p."}, "notes": ["Our DFT code projects the states on free atoms' orbitals, made orthogonal by Löwdin's method, and our own script averages over energy, so counts and shares are approximate.", "A shell's centre is the mean energy of the middle 80% of its filled states, over all its element's atoms, and its marks are the means around their 10% and 90% points. Its count includes its share of the bonds, so a formally empty shell has one too.", "Energies are from the valence-band top, and states are counted down to −17 eV. A shell may have gaps between its marks, so its centre is a mean and needn't be a level. Weight in a distant band can pull a mark far out, and the centre too.", "The shares of the highest filled and the lowest empty state are means over any states that are degenerate with them. Those within 0.3 eV can differ, since a flatter band nearby can outweigh that state.", "These states are calculated without spin–orbit coupling, which would split Te 5p.", "The remaining notes are on the crystal's structure and ground state.", "The gap in r²SCAN+rVV10 is typically 20 to 30% too narrow, by our tests."], "caution": "Some of these results are doubtful; see the notes after them.", "values": {"filled_shells": {"Te 5s": {"electrons_per_atom": 1.9, "centre_eV": -10.08, "lower_mark_eV": -10.4, "upper_mark_eV": -9.4}, "Te 5p": {"electrons_per_atom": 5.3, "centre_eV": -1.57, "lower_mark_eV": -3.2, "upper_mark_eV": -0.6}, "S 3p": {"electrons_per_atom": 5.4, "centre_eV": -2.7, "lower_mark_eV": -3.6, "upper_mark_eV": -1.4}}, "shares_within_0.3_eV_of_the_valence_band_top_percent": {"Te 5p": 96, "S 3p": 1, "the rest": 3}, "shares_within_0.3_eV_of_the_conduction_band_bottom_percent": {"Te 5s": 8, "Te 5p": 4, "S 3p": 1, "the rest": 88}, "shares_of_the_highest_filled_state_percent": {"Te 5p": 98, "the rest": 2}, "shares_of_the_lowest_empty_state_percent": {"Te 5s": 10, "Te 5p": 1, "the rest": 88}}, "structure": {"cell": {"a": 4.413, "b": 8.891, "c": 6.171}, "sites": [["Mg", "1a", 0, 0, 0], ["Mg", "1b", 0, 0.5, 0.0623], ["Mg", "2h", 0.5, 0.2737, 0.4969], ["Te", "1c", 0.5, 0, 0.2703], ["Te", "2g", 0, 0.2645, 0.7666], ["S", "1d", 0.5, 0.5, 0.2635]], "relaxed_in": "r²SCAN+rVV10", "starting_structure": "a calculated one from the Materials Project"}, "ground_state": {"method": "r²SCAN+rVV10", "program": "our DFT code", "energy_above_hull_meV_per_atom": 44, "magnetic_order": "none"}, "notes_on_the_results": {"notes": ["The rest of the states lies in shells that aren't named, such as most elements' outer s, or in no orbital, as between the atoms. At the conduction-band bottom it is so large that the named shells are a poor description. Most metals' empty p shells aren't projected on, so their neighbours' counts and shares take in part of that weight.", "The remaining notes are on the crystal's structure and ground state.", "Another structure of this formula, one from Alexandria in space group Pmn2_1, lies 15 meV per atom below the crystal."]}, "run_times": {"this_property": ["Our DFT code, r²SCAN+rVV10 single point with density of states (8 atoms, 72 k-points, 819-point k-mesh for the density of states): 23 s on 16 vCPUs (Intel Xeon)."]}}